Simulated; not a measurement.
{"series": "Exchange of F in MF4 with H2O, in the gas", "what_changes": "the central atom, M", "about": "These values are gathered from the members' own records, and the series may have further members that aren't given here. A pair of members is compared in the methods that have both. The methods disagree on it if two put it in opposite orders, each by more than any stated margin, and it's otherwise too close to tell if one is within that margin. Signs are counted likewise. A percentage is null where the mean size is within the margin. Agreement between methods doesn't show that they're right.", "quantities": [{"quantity": "the reaction's enthalpy at 298 K, in kJ/mol", "methods_and_checks": ["Single points, in Gaussian bases, on PBE0-D3(BJ) structures, with shared vibrational and spin–orbit terms. CCSD(T) is in a triple-zeta basis, with MP2's correction to quadruple zeta. A member may never have been made. The check that follows covers only the members that are marked as within it. On 30 measured exchange enthalpies (nearly all the mean, per ligand, of replacing all of a centre's halides, methyls or hydrides with HF or water), ωB97M-V is off by a mean of 5 kJ/mol (11%), and passes the marks that were set beforehand."], "members": [{"member": "TiF4", "ωB97M-V": 39.2, "PBE0-D3(BJ)": 38.2, "r²SCAN-D4": 43.1, "ωB97M(2)": 39.9, "CCSD(T)": 33.9}, {"member": "ZrF4", "ωB97M-V": 42.1, "PBE0-D3(BJ)": 42.4, "r²SCAN-D4": 46.9, "ωB97M(2)": 42.4, "CCSD(T)": 38.1}, {"member": "HfF4", "ωB97M-V": 39.1, "PBE0-D3(BJ)": 39.8, "r²SCAN-D4": 43.8, "ωB97M(2)": 38.9, "CCSD(T)": 39.0}, {"member": "VF4", "ωB97M-V": 22.7, "PBE0-D3(BJ)": 20.1, "r²SCAN-D4": 23.7, "ωB97M(2)": 21.3, "CCSD(T)": 13.9}, {"member": "SiF4", "note": "It's within the check.", "ωB97M-V": 28.9, "PBE0-D3(BJ)": 27.2, "r²SCAN-D4": 31.1, "ωB97M(2)": 29.7, "CCSD(T)": 31.3}, {"member": "GeF4", "ωB97M-V": 12.0, "PBE0-D3(BJ)": 10.6, "r²SCAN-D4": 14.4, "ωB97M(2)": 11.9, "CCSD(T)": 8.7}, {"member": "SnF4", "ωB97M-V": 16.7, "PBE0-D3(BJ)": 14.9, "r²SCAN-D4": 19.0, "ωB97M(2)": 15.5, "CCSD(T)": 11.9}], "agreement": {"margin": 4.0, "all methods": {"on_each_member's_sign": {"agree": 7, "disagree": 0}, "on_each_pair's_order": {"agree": 15, "disagree": 0, "too_close_to_tell": 6}}, "PBE0-D3(BJ) against ωB97M-V": {"on_each_member's_sign": {"agree": 7, "disagree": 0}, "on_each_pair's_order": {"agree": 18, "disagree": 0, "too_close_to_tell": 3}, "mean_difference": -1.07, "mean_absolute_difference_as_percent_of_the_mean_size": 4.7, "mean_absolute_difference_in_changes_between_members_as_percent_of_their_mean_size": 9.8}, "r²SCAN-D4 against ωB97M-V": {"on_each_member's_sign": {"agree": 7, "disagree": 0}, "on_each_pair's_order": {"agree": 18, "disagree": 0, "too_close_to_tell": 3}, "mean_difference": 3.04, "mean_absolute_difference_as_percent_of_the_mean_size": 10.6, "mean_absolute_difference_in_changes_between_members_as_percent_of_their_mean_size": 11.9}, "ωB97M(2) against ωB97M-V": {"on_each_member's_sign": {"agree": 7, "disagree": 0}, "on_each_pair's_order": {"agree": 17, "disagree": 0, "too_close_to_tell": 4}, "mean_difference": -0.157, "mean_absolute_difference_as_percent_of_the_mean_size": 2.3, "mean_absolute_difference_in_changes_between_members_as_percent_of_their_mean_size": 7.2}, "CCSD(T) against ωB97M-V": {"on_each_member's_sign": {"agree": 7, "disagree": 0}, "on_each_pair's_order": {"agree": 15, "disagree": 0, "too_close_to_tell": 6}, "mean_difference": -3.41, "mean_absolute_difference_as_percent_of_the_mean_size": 14.3, "mean_absolute_difference_in_changes_between_members_as_percent_of_their_mean_size": 30.0}}}, {"quantity": "the saddle point's enthalpy over the separate reactants at 298 K, in kJ/mol", "methods_and_checks": ["Single points, in Gaussian bases, on PBE0-D3(BJ) structures, with shared vibrational and spin–orbit terms. CCSD(T) is in a triple-zeta basis, with MP2's correction to quadruple zeta. A member may never have been made. The check that follows covers only the members that are marked as within it. A check on 9 measured activation energies (of β-hydride elimination from alkyls of B, Al and Ga, and of the decay of SiH4, Si2H6 and GeH4) missed its marks, as only 5 gave a saddle in PBE0. With ωB97M-V added for such saddles, 9 of the same cases give one, and ωB97M-V is off by a mean of 10 kJ/mol (6.3%), and most on Si2H6, whose saddle lies under its products. Its changes between like molecules are 83% off, and too few are clear for a verdict. Any complex of the two reactants isn't calculated here. Where a Lewis acid meets a base such as NH3 or H2O, the barrier from their complex can be higher by 100 kJ/mol or more."], "members": [{"member": "TiF4", "note": "In enthalpy the saddle lies below the separate products, so parting those takes more than this barrier.", "ωB97M-V": 33.7, "PBE0-D3(BJ)": 30.9, "r²SCAN-D4": 23.3, "ωB97M(2)": 35.5, "CCSD(T)": 29.7}, {"member": "ZrF4", "note": "In enthalpy the saddle lies below the separate products, so parting those takes more than this barrier.", "ωB97M-V": 5.1, "PBE0-D3(BJ)": 5.5, "r²SCAN-D4": -0.6, "ωB97M(2)": 7.7, "CCSD(T)": 4.0}, {"member": "HfF4", "note": "In enthalpy the saddle lies below the separate products, so parting those takes more than this barrier.", "ωB97M-V": 0.0, "PBE0-D3(BJ)": 1.1, "r²SCAN-D4": -4.9, "ωB97M(2)": 1.6, "CCSD(T)": 3.1}, {"member": "VF4", "note": "In enthalpy the saddle lies below the separate products, so parting those takes more than this barrier.", "ωB97M-V": 20.8, "PBE0-D3(BJ)": 17.6, "r²SCAN-D4": 7.7, "ωB97M(2)": 22.4, "CCSD(T)": 17.7}, {"member": "SiF4", "ωB97M-V": 92.6, "PBE0-D3(BJ)": 88.5, "r²SCAN-D4": 83.3, "ωB97M(2)": 100.6, "CCSD(T)": 107.0}, {"member": "GeF4", "ωB97M-V": 47.7, "PBE0-D3(BJ)": 44.5, "r²SCAN-D4": 34.6, "ωB97M(2)": 53.8, "CCSD(T)": 56.8}, {"member": "SnF4", "note": "The saddle lies below the separate reactants, which first bind to each other. In enthalpy the saddle lies below the separate products, so parting those takes more than this barrier.", "ωB97M-V": -5.1, "PBE0-D3(BJ)": -8.0, "r²SCAN-D4": -18.1, "ωB97M(2)": -1.4, "CCSD(T)": -1.0}], "agreement": {"margin": 4.0, "all methods": {"on_each_member's_sign": {"agree": 4, "disagree": 0, "too_close_to_tell": 3}, "on_each_pair's_order": {"agree": 19, "disagree": 0, "too_close_to_tell": 2}}, "PBE0-D3(BJ) against ωB97M-V": {"on_each_member's_sign": {"agree": 6, "disagree": 0, "too_close_to_tell": 1}, "on_each_pair's_order": {"agree": 21, "disagree": 0}, "mean_difference": -2.1, "mean_absolute_difference_as_percent_of_the_mean_size": 8.6, "mean_absolute_difference_in_changes_between_members_as_percent_of_their_mean_size": 5.6}, "r²SCAN-D4 against ωB97M-V": {"on_each_member's_sign": {"agree": 5, "disagree": 0, "too_close_to_tell": 2}, "on_each_pair's_order": {"agree": 21, "disagree": 0}, "mean_difference": -9.93, "mean_absolute_difference_as_percent_of_the_mean_size": 33.9, "mean_absolute_difference_in_changes_between_members_as_percent_of_their_mean_size": 10.3}, "ωB97M(2) against ωB97M-V": {"on_each_member's_sign": {"agree": 5, "disagree": 0, "too_close_to_tell": 2}, "on_each_pair's_order": {"agree": 20, "disagree": 0, "too_close_to_tell": 1}, "mean_difference": 3.63, "mean_absolute_difference_as_percent_of_the_mean_size": 12.4, "mean_absolute_difference_in_changes_between_members_as_percent_of_their_mean_size": 7.2}, "CCSD(T) against ωB97M-V": {"on_each_member's_sign": {"agree": 4, "disagree": 0, "too_close_to_tell": 3}, "on_each_pair's_order": {"agree": 20, "disagree": 0, "too_close_to_tell": 1}, "mean_difference": 3.21, "mean_absolute_difference_as_percent_of_the_mean_size": 19.0, "mean_absolute_difference_in_changes_between_members_as_percent_of_their_mean_size": 20.3}}}]}